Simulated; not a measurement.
{"reaction": "Rh(hfac)(CO)2 + H2 → RhH(CO)2 + Hhfac", "what": "Exchange of hfac in dicarbonyl(hexafluoroacetylacetonato)rhodium with H2, in the gas", "ligands": {"hfac": "hexafluoroacetylacetonato", "CO": "carbonyl"}, "about": "Each species is calculated as one uncharged molecule in vacuum, in its lowest form found, whatever its form in a real solid, liquid or vapour. Molecules are chosen to fill series, and some have never been made.", "series": ["Exchange of X in Rh(CO)2X with H2, in the gas"], "method": {"program": "The DFT code, in Gaussian basis sets, with all electrons and scalar relativity (X2C).", "structures": "Shapes, conformers and spins were searched with the learned potential OrbMol-v2. The lowest few of each spin were then relaxed in PBE0-D3(BJ), which also gave the harmonic vibrations. That used x2c-TZVPPall on C and H, and the energies' basis on other atoms.", "energies": "Single points on those structures, each with a search for lower electronic states, in x2c-TZVPPall (quadruple zeta from K on) with added diffuse functions, and with no counterpoise correction. Open shells are unrestricted, and so is a singlet where that lowers it. Each species has the spin that is lowest in ωB97M-V, which is the main method. ωB97M(2) is a double hybrid. Its second-order term can fail badly for a partly filled d shell, above all in the first row.", "CCSD(T)": "On restricted Hartree–Fock orbitals, in x2c-TZVPPall, plus MP2's change on going to x2c-QZVPPall with added diffuse functions. Hf to Hg instead have cc-pwCVTZ-PP and cc-pwCVQZ-PP, with core potentials. The valence is correlated, with any shells just under it, and the rest is frozen. It isn't extrapolated to a complete basis.", "thermal_terms": "An ideal gas at 1 bar, of rigid rotors with PBE0-D3(BJ)'s unscaled harmonic vibrations. The entropy of modes under about 100 cm⁻¹ is damped by Grimme's formula. Only one conformer counts, so entropies and free energies of floppy molecules are rough. All the methods share these terms, and the spin–orbit shift.", "charges_and_bond_orders": "Intrinsic charges and spin populations come from the DFT code's own form of intrinsic atomic orbitals, and bond orders are Wiberg–Mayer indices in similar orbitals.", "spin_orbit_coupling": "Its shift is that of self-consistent two-component PBE0, in a triple-zeta basis with spin–orbit core potentials on heavy atoms. A light degenerate radical has its first-order lowering instead, and a free F, Cl or Br atom has its hydride's shift plus that lowering (an atom's from the DFT code's built-in PBE atom)."}, "check_against_measurements": "This reaction counts as unchecked, as the check had too few cases like it. On 30 measured exchange enthalpies (nearly all the mean, per ligand, of replacing all of a centre's halides, methyls or hydrides with HF or water), ωB97M-V is off by a mean of 5 kJ/mol (11%), and passes the marks that were set beforehand.", "check_of_the_search": "Of 139 random reactions that were searched again, with 2.5 times the effort and other random starts, 0 of 263 species and 2 of 32 saddles came out over 4 kJ/mol lower. The largest fall in a barrier was 41 kJ/mol (13%). The reaction enthalpies moved by a mean of 0.1 kJ/mol (0.04%). That leaves out 1 whose repeat hadn't ended.", "products_less_reactants": {"enthalpy_at_298_K_kJ_per_mol": {"ωB97M-V": 155.9, "PBE0-D3(BJ)": 150.9, "r²SCAN-D4": 172.2, "ωB97M(2)": 176.1, "CCSD(T)": 169.2}, "agreement": "The 5 values agree on its sign. They span 25 kJ/mol, or 16% of ωB97M-V's.", "its_parts_kJ_per_mol": {"ωB97M-V electronic energy": 146.4, "spin–orbit shift": 0.0, "PBE0-D3(BJ) zero-point energy": 15.0, "heating to 298 K": -5.4}, "PBE0-D3(BJ)_entropy_at_298_K_J_per_mol_K": 92, "ωB97M-V_Gibbs_energy_at_1_bar_kJ_per_mol": {"298 K": 128, "500 K": 108, "700 K": 90}, "D3(BJ)_dispersion's_part_of_PBE0's_value_kJ_per_mol": 10.7}, "barrier": {"path": "One step, in the reactant's spin, in which one molecule of the co-reactant binds to the centre, and passes a hydrogen to the leaving ligand's donor atom. No other mechanism was searched, and one may be faster. Oxidative addition followed by reductive elimination, a common path on a centre with d electrons to spare, wasn't searched.", "search": "It's the lowest found in 16 tries with the learned potential OrbMol-v2, refined in PBE0-D3(BJ). Only the potential's own saddle, which lies close by, was followed downhill to both sides.", "check_against_measurements": "This kind of step is unchecked, as the check had no such case. A check on 9 measured activation energies (of β-hydride elimination from alkyls of B, Al and Ga, and of the decay of SiH4, Si2H6 and GeH4) missed its marks, as only 5 gave a saddle in PBE0. With ωB97M-V added for such saddles, 9 of the same cases give one, and ωB97M-V is off by a mean of 10 kJ/mol (6.3%), and most on Si2H6, whose saddle lies under its products. Its changes between like molecules are 83% off, and too few are clear for a verdict.", "notes": ["In enthalpy the saddle lies below the separate products, so parting those takes more than this barrier."], "from_the_separate_reactants_to_the_saddle_without_tunnelling": {"enthalpy_at_298_K_kJ_per_mol": {"ωB97M-V": 107.0, "PBE0-D3(BJ)": 93.8, "r²SCAN-D4": 100.9, "ωB97M(2)": 113.6, "CCSD(T)": 113.5}, "agreement": "The 5 values agree on its sign. They span 20 kJ/mol, or 19% of ωB97M-V's.", "its_parts_kJ_per_mol": {"ωB97M-V electronic energy": 104.1, "spin–orbit shift": 0.0, "PBE0-D3(BJ) zero-point energy": 8.9, "heating to 298 K": -6.0}, "PBE0-D3(BJ)_entropy_at_298_K_J_per_mol_K": -97, "ωB97M-V_Gibbs_energy_at_1_bar_kJ_per_mol": {"298 K": 136, "500 K": 158, "700 K": 180}, "D3(BJ)_dispersion's_part_of_PBE0's_value_kJ_per_mol": -4.5}, "saddle_in_PBE0-D3(BJ)": {"imaginary_wavenumber_cm⁻¹": 502, "breaking": [{"bond": "H–H", "length_Å": 0.932, "order": 0.51}, {"bond": "Rh–O", "length_Å": 3.077, "order": 0.04}], "forming": [{"bond": "O–H", "length_Å": 1.388, "order": 0.25}, {"bond": "Rh–H", "length_Å": 1.703, "order": 0.27}], "moving_hydrogen's_intrinsic_charge_e": 0.18, "centre's_intrinsic_charge_e": 0.41, "atoms_Å": "Rh 0.000 0.000 0.000; F 1.994 -4.824 -2.856; C 0.924 -4.029 -2.899; F -0.142 -4.792 -3.118; F 1.069 -3.205 -3.940; C 0.737 -3.192 -1.615; O -0.367 -2.616 -1.579; C 1.788 -3.199 -0.694; C 1.921 -2.389 0.425; C 3.095 -2.685 1.381; F 3.834 -3.726 1.002; F 3.897 -1.620 1.455; F 2.629 -2.936 2.604; O 1.253 -1.404 0.816; H 2.581 -3.906 -0.873; C 1.274 1.373 0.267; O 2.017 2.210 0.424; C -1.179 1.206 -0.702; O -1.917 1.941 -1.156; H -1.283 -1.114 -0.115; H -0.752 -1.627 -0.685"}}, "rates": {"method": "Transition-state theory for this one path, with no tunnelling or recrossing, for a free precursor molecule in 100 Pa of the co-reactant. It's capped where the step or its reverse would outrun the collisions of hard spheres 5 Å across. Oxidative addition followed by reductive elimination, a common path on a centre with d electrons to spare, wasn't searched. It's the forward rate alone, in the high-pressure limit, so a small molecule at a reactor's pressure can be far slower, and a surface far faster. The rates aren't checked against measurements, and an error of 10 kJ/mol changes one 8-fold at 300 °C. The methods share their entropies, whose error can be tenfold too, and isn't in the spread.", "200 °C": {"log10_of_the_rate_per_s": {"ωB97M-V": -7.1, "PBE0-D3(BJ)": -5.6, "r²SCAN-D4": -7.5, "ωB97M(2)": -7.9, "CCSD(T)": -7.8}, "spread_across_methods_in_powers_of_ten": 2.3, "in_ωB97M-V": {"set_by": "the saddle", "ΔH_kJ_per_mol": 105, "log10_of_the_prefactor_of_exp(−ΔH/RT)_per_s": 4.5}}, "300 °C": {"log10_of_the_rate_per_s": {"ωB97M-V": -5.0, "PBE0-D3(BJ)": -3.8, "r²SCAN-D4": -4.5, "ωB97M(2)": -5.6, "CCSD(T)": -5.6}, "spread_across_methods_in_powers_of_ten": 1.8, "in_ωB97M-V": {"set_by": "the saddle", "ΔH_kJ_per_mol": 104, "log10_of_the_prefactor_of_exp(−ΔH/RT)_per_s": 4.4}}, "400 °C": {"log10_of_the_rate_per_s": {"ωB97M-V": -3.6, "PBE0-D3(BJ)": -2.6, "r²SCAN-D4": -3.1, "ωB97M(2)": -4.1, "CCSD(T)": -4.1}, "spread_across_methods_in_powers_of_ten": 1.5, "in_ωB97M-V": {"set_by": "the saddle", "ΔH_kJ_per_mol": 103, "log10_of_the_prefactor_of_exp(−ΔH/RT)_per_s": 4.4}}}, "species": [{"species": "Rh(hfac)(CO)2", "name": "dicarbonyl(hexafluoroacetylacetonato)rhodium", "formula": "C7HF6O4Rh", "spin": "singlet", "spins_tried": ["singlet", "triplet"], "starts_relaxed": {"by the learned potential": 30, "by DFT, until clearly higher": 5}, "in_PBE0-D3(BJ)": {"bonds_to_the_centre": [{"ligand": "hfac", "count": 1, "binds": "by 2 of its 2 possible donor atoms", "distances_Å": {"Rh–O": [2.036, 2.036]}, "sum_of_those_bonds'_orders": 0.6, "ligand's_intrinsic_charge_e": -0.57}, {"ligand": "CO", "count": 2, "distances_Å": {"Rh–C": 1.841}, "bond_order": 1.02, "relaxed_force_constant_N_per_m": 329, "ligand's_intrinsic_charge_e": 0.04}], "angles_degrees": {"C–Rh–C": [89], "C–Rh–O": [91, 180], "O–Rh–O": [89]}, "centre's_charge_e": {"intrinsic": 0.5, "Bader": 0.74}, "dipole_moment_D": 0.53, "highest_filled_level_eV": -7.58, "orbital_gap_eV": 4.64, "zero_point_energy_kJ_per_mol": 224.3, "entropy_at_298_K_J_per_mol_K": 555, "strongest_harmonic_infrared_bands_[cm⁻¹,km/mol]": [[1204, 490], [1243, 483], [1281, 441], [2137, 807], [2197, 750]], "atoms_Å": "Rh 0.000 0.000 0.000; F 0.792 -4.846 -2.098; C 0.132 -3.695 -2.230; F -1.172 -3.964 -2.213; F 0.436 -3.181 -3.420; C 0.477 -2.690 -1.120; O -0.146 -1.608 -1.240; C 1.396 -3.058 -0.145; C 1.756 -2.201 0.888; C 2.780 -2.684 1.926; F 3.209 -3.922 1.682; F 3.838 -1.876 1.934; F 2.237 -2.670 3.142; O 1.353 -1.035 1.114; H 1.843 -4.036 -0.192; C 0.132 1.455 1.120; O 0.215 2.350 1.812; C -1.224 0.937 -1.007; O -1.978 1.513 -1.628"}}, {"species": "H2", "name": "hydrogen", "formula": "H2", "smiles": "[H][H]", "spin": "singlet"}, {"species": "RhH(CO)2", "name": "dicarbonylhydridorhodium", "formula": "C2HO2Rh", "spin": "singlet", "spins_tried": ["singlet", "triplet"], "starts_relaxed": {"by the learned potential": 22, "by DFT, until clearly higher": 11}, "in_PBE0-D3(BJ)": {"bonds_to_the_centre": [{"ligand": "H", "count": 1, "distances_Å": {"Rh–H": 1.515}, "bond_order": 0.87, "relaxed_force_constant_N_per_m": 295, "ligand's_intrinsic_charge_e": -0.01}, {"ligand": "CO", "count": 2, "distances_Å": {"Rh–C": 1.893}, "bond_order": 0.87, "relaxed_force_constant_N_per_m": 237, "ligand's_intrinsic_charge_e": -0.06}], "angles_degrees": {"C–Rh–C": [154], "C–Rh–H": [82]}, "centre's_charge_e": {"intrinsic": 0.12, "Bader": 0.26}, "dipole_moment_D": 1.54, "highest_filled_level_eV": -6.61, "orbital_gap_eV": 3.95, "zero_point_energy_kJ_per_mol": 60.6, "entropy_at_298_K_J_per_mol_K": 331, "strongest_harmonic_infrared_bands_[cm⁻¹,km/mol]": [[164, 12], [416, 108], [2105, 1925], [2185, 63], [2248, 22]], "atoms_Å": "Rh 0.000 0.000 0.000; H 1.392 -0.580 -0.145; C 0.860 1.545 -0.677; O 1.507 2.430 -0.972; C -0.192 -1.450 1.201; O -0.146 -2.276 1.980"}}, {"species": "Hhfac", "name": "hexafluoroacetylacetone (enol)", "formula": "C5H2F6O2", "smiles": "O=C(/C=C(\\O)C(F)(F)F)C(F)(F)F", "spin": "singlet"}], "run_times": ["search over shapes, conformers and spins, with the learned potential OrbMol-v2, 4 runs (2 to 19 atoms): 10 to 195 s each on 4 vCPUs (AMD EPYC, Intel Xeon).", "PBE0-D3(BJ) relaxations and vibrations, in the DFT code (19 atoms): 836 s on 16 vCPUs (AMD EPYC).", "single points in four functionals, with PBE0's charges and bond orders, in the DFT code, 2 runs (19 to 21 atoms): 224 to 452 s each on 16 vCPUs (AMD EPYC).", "PBE0-D3(BJ) relaxations and vibrations, in the DFT code, 2 runs (2 to 6 atoms): 3 to 1,286 s each on 4 vCPUs (AMD EPYC).", "single points in four functionals, with PBE0's charges and bond orders, in the DFT code, 2 runs (2 to 6 atoms): 10 to 144 s each on 4 vCPUs (AMD EPYC).", "PBE0-D3(BJ) relaxations and vibrations, in the DFT code (15 atoms): 81 s on 8 vCPUs (AMD EPYC).", "single points in four functionals, with PBE0's charges and bond orders, in the DFT code (15 atoms): 58 s on 8 vCPUs (AMD EPYC).", "PBE0 single points without and with spin–orbit coupling, in the DFT code, 3 runs (15 to 21 atoms): 8 to 37 s each on 8 vCPUs (AMD EPYC).", "CCSD(T) in a triple-zeta basis, and MP2 in a quadruple-zeta one, in the DFT code, 2 runs (19 to 21 atoms): 59 to 69 s each on one H200.", "PBE0 single points without and with spin–orbit coupling, in the DFT code, 2 runs (2 to 6 atoms): 3 to 10 s each on 4 vCPUs (AMD EPYC).", "CCSD(T) in a triple-zeta basis, and MP2 in a quadruple-zeta one, in the DFT code (2 atoms): 3 s on 4 vCPUs (AMD EPYC).", "CCSD(T) in a triple-zeta basis, and MP2 in a quadruple-zeta one, in the DFT code (6 atoms): 28 s on 8 vCPUs (AMD EPYC).", "CCSD(T) in a triple-zeta basis, and MP2 in a quadruple-zeta one, in the DFT code (15 atoms): 618 s on 16 vCPUs (AMD EPYC).", "search for the saddle point, with the learned potential OrbMol-v2 (21 atoms): 296 s on 4 vCPUs (AMD EPYC).", "PBE0-D3(BJ) saddle search and vibrations, in the DFT code (21 atoms): 268 s on 16 vCPUs (AMD EPYC)."]}